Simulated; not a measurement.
{"formula": "C6H7N3O3", "space_group": "P2_12_12_1", "property": "point defect", "of": {"defect": "O vacancy", "site": ["O", "4a", 0.1265, 0.4304, 0.8097]}, "method": {"name": "r²SCAN+rVV10 supercell at one k-point, searched from several starting structures in PBEsol, corrected for its size, and set against HSE06's band edges", "program": "VASP 6.6.1, with our DFT code for the band edges and the permittivity, and pydefect 0.10.1 for the correction", "known_error": "Seven anion vacancies' levels were 0.6 eV from measured ones on average; formation energies were 0.5 eV off for Schottky and Frenkel pairs, nearly all in halides, and a like calculation of neutral oxygen vacancies was 0.8 eV off."}, "notes": ["Charges from +2 to −2 were calculated, in a supercell of 152 atoms whose images lie 9.0 Å apart. There, at one mean-value k-point, away from Γ, VASP relaxed 13 defect structures with PBEsol, and then, with r²SCAN+rVV10, the best at each charge that the defect held. A relaxation stops, often at its first step in the second functional, once it is predicted to gain under 4 meV more in the first or 8 meV in the second, and that gain is counted. One that runs out of steps may have up to 50 meV left. The size correction (after Kumagai and Oba) uses a static permittivity taken as 2.8 to 3.1 by axis. In our DFT code's perturbation theory with r²SCAN a polar vibration is too near zero in frequency to fix the permittivity, and that vibration is taken as real and very soft. Of three sites it is on the one that is lowest at a charge of 0, by 1.02 and 1.06 eV in PBEsol. Its other charges were started only there, and on another site its levels may differ.", "The remaining notes are on the crystal's structure and ground state.", "In a crystal of molecules, the gap in r²SCAN+rVV10 was typically 35 to 45% narrower than by G₀W₀ in our tests."], "caution": "Some of these results are doubtful; see the notes after them.", "values": {"stable_charges": null, "transition_levels": null, "formation_energy_with_fermi_level_at_valence_band_top_eV": null, "formation_energy_with_fermi_level_in_mid_gap_eV": null}, "structure": {"cell": {"a": 5.675, "b": 7.044, "c": 17.011}, "sites": [["C", "4a", 0.0541, 0.0091, 0.1188], ["C", "4a", 0.0587, 0.1445, 0.1883], ["C", "4a", 0.0552, 0.8134, 0.4147], ["C", "4a", 0.14, 0.228, 0.808], ["C", "4a", 0.1767, 0.6575, 0.27], ["C", "4a", 0.1949, 0.1344, 0.8857], ["H", "4a", -0.0033, 0.9101, 0.461], ["H", "4a", 0.008, 0.1571, 0.7724], ["H", "4a", 0.0538, 0.3836, 0.3714], ["H", "4a", 0.0653, 0.1743, 0.9301], ["H", "4a", 0.2024, 0.1196, 0.2293], ["H", "4a", 0.1777, 0.6366, 0.2069], ["H", "4a", 0.2326, 0.9691, 0.1015], ["O", "4a", 0.0514, 0.6227, 0.4423], ["O", "4a", 0.1055, 0.3219, 0.148], ["O", "4a", 0.1265, 0.4304, 0.8097], ["N", "4a", -0.0277, 0.2234, 0.5324], ["N", "4a", 0.1011, 0.8298, 0.9241], ["N", "4a", 0.1868, 0.9266, 0.8715]], "relaxed_in": "r²SCAN+rVV10", "starting_structure": "a measured one from the Crystallography Open Database"}, "ground_state": {"method": "r²SCAN+rVV10", "program": "our DFT code", "energy_above_hull_meV_per_atom": 459, "magnetic_order": "none"}, "notes_on_the_results": {"notes": ["The band edges are HSE06's, by our DFT code, 5.2 eV apart. Aligned by the mean electrostatic potential, HSE06's valence-band top lies 0.64 eV below r²SCAN+rVV10's, and its conduction-band bottom 0.54 eV above r²SCAN+rVV10's, whose gap is 4.04 eV with the supercell's settings. Unless it is said below, a deep level stays put while those edges move, so its depth changes by that edge's shift.", "The defect's levels aren't settled, since at a charge of −2 a run didn't finish or didn't settle.", "The study goes on without counting those runs of the defect, so none of the numbers below is settled. That leaves no calculated state at a charge of −2, though one there may be stable. It may lie far lower, so any formation energy below may be far too high, and any charge beyond those that were calculated is a guess. As the Fermi level rises through the gap, the defect's charge goes from 0 to −1. (0/−1) lies 4.66 eV above the valence-band top and 0.55 eV below the conduction-band bottom.", "At a charge of 0, its 2 nearest C (at first 1.44 Å away) move about 0.1 Å outwards. At a charge of −1, with one unpaired electron and 62% of the atoms' spin on one N, its 2 nearest C (at first 1.44 Å away) move about 0.05 Å outwards.", "Formation energy, not settled: −0.90 eV with the Fermi level in mid-gap (−0.90 eV at the valence-band top and −1.45 eV at the conduction-band bottom), with a chemical potential, counted from the element at 0 K, of −2.23 eV for O, in equilibrium with elemental C, solid C₃H₃O₃N₃ from the Materials Project, solid NH₄CH₂O₂N from the Materials Project and solid NH₄HCO₃ from the Materials Project. By these energies the crystal can't form from H₂, N₂ and O₂ at 1000 K and 1 bar (−0.71 eV for H, −1.03 eV for N and −1.10 eV for O), so, of the growths that its competing phases allow, the one that needs the least of those gases is taken, whether or not it is the best. Where the energy is below zero, the defect would form until it had moved the Fermi level. These energies put the crystal 458 meV per atom above its competing phases of other formulas, so it is taken as level with them, which narrows the chemical potentials' range or fixes them.", "At a charge of −1 the defect can capture a hole from the valence-band top, which frees 4.66 eV. Its luminescence isn't settled, since its levels aren't, so these numbers are only for information. The atoms then move, by 3.2 amu^½ Å in mass-weighted distance, and give 1.47 eV to phonons, so the emission peaks at 3.19 eV. Of that relaxation, 0.06 eV is the correction for the cell's size, mostly for the ions' polarisation beyond it. The motion and its forces are only those within the cell. By the forces that set off that motion, the phonons' mean energy is 101 meV, and so the Huang–Rhys factor is 14. That makes the band 0.91 eV wide at half its height in the cold, and 0.93 eV at 300 K. The two states' parabolas cross 1.7 eV up, which is the classical barrier to capture without light. Any error in HSE06's gap passes into these energies.", "At a charge of −2 at least one starting structure didn't settle, or rearranged the whole cell, and is left out.", "The remaining notes are on the crystal's structure and ground state.", "The crystal's relaxation moved far from the starting structure.", "Its volume ends 8% smaller than in the measured structure from which it began. The calculation leaves out thermal and zero-point expansion."]}, "run_times": {"this_property": ["Our DFT code, r²SCAN single point (76 atoms, 12 k-points): 41 s on 4 vCPUs (Intel Xeon).", "Our DFT code, r²SCAN single point (76 atoms, 64 k-points): 64 s on 16 vCPUs (Intel Xeon).", "Our DFT code, r²SCAN single point with band energies, 4 runs (76 atoms): from 15 s (12 k-points, bands at 6 k-points) to 32 s (12 k-points, bands at 17 k-points) on 16 vCPUs (Intel Xeon), summing to 92 s.", "Our DFT code, HSE06 single point with band energies (76 atoms, 8 k-points, bands at 1 k-point): 2.8 min on 16 vCPUs (Intel Xeon).", "Our DFT code, r²SCAN DFPT Γ-point phonons, permittivity and Born charges with their ground state (76 atoms, 12 k-points, further k-points of its own for the field's response): 4.0 min on 16 vCPUs (Intel Xeon).", "pydefect, finite-size charge corrections, 10 runs: 2 to 4 s each on 4 vCPUs, summing to 27 s.", "Its runs, timed or not, include those on the perfect crystal, and any on an element, but not those behind its hull of competing phases."]}}